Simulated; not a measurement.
{"formula": "SiC", "crystal": "4H-SiC", "space_group": "P6_3mc", "property": "how much a point defect lowers the lattice thermal conductivity", "of": {"defect": "V on Si's site", "site": "2a (0, 0, 0)", "charge": 1, "unpaired_electrons": 0, "guest's_distance_from_that_site_in_r²SCAN_Å": 0.04, "masses_amu": {"V": 50.9, "Si": 28.1}, "1e20_per_cm3_as_percent_of_the_atoms": 0.1}, "series": ["Defects on Si's site in 4H-SiC, at a charge of +1, as scatterers of heat", "V on Si's site in 4H-SiC, at each charge, as a scatterer of heat", "V on Si's site in different crystals, at a charge of +1, as a scatterer of heat"], "method": {"programs": "VASP 6.6.1 for the forces, phono3py 4.13 for three-phonon scattering and the Boltzmann equation, FourPhonon 1.3 for four-phonon scattering, and our own scripts for the sum over the three lowest branches, isotope scattering (by Tamura's formula), relaxations, force constants and T-matrix", "steps": ["The defect's spin and starting structure were taken from a separate search of ours in VASP, among several structures. By that search's energies in r²SCAN, set against HSE06's band edges, this is its stable charge for Fermi levels from 0 to 1.47 eV above the valence-band top, in a gap of 3.14 eV.", "It was relaxed in r²SCAN in supercells of 72 and 256 sites, and from r²SCAN's structure in HSE06 and in PBEsol in 72, each at that method's own lattice constants, in a uniform background charge. Since one k-point can distort a defect in the small supercell, r²SCAN relaxed it there with 3 symmetric ones, and the force that one alone then leaves was taken out of the other two methods' relaxations. Its distances and stretching constants are given for the large supercell in r²SCAN, and for the small one in the other two.", "In each of those, force constants were calculated for the guest and its first neighbours, and for any far-moved or spin-bearing atoms and their neighbours, by moves of ±0.02 Å, with symmetry used for equivalent atoms. In r²SCAN's small supercell that was done for the nearest 18 atoms, out to about the second neighbours, and every method takes the outer ones' part from there. HSE06 and PBEsol take the change from the small supercell to the large one from r²SCAN. Further out, to about 8 Å, the change in the force constants comes from the defect's strain and the pure crystal's third-order constants.", "Each phonon's rate of scattering is the T-matrix's, which holds to all orders for one defect in an endless crystal (after Mingo and others, 2010). It's averaged over the defect's orientations, multiplied by the concentration, and added to the phonon's other rates. A rate that is given for a frequency is a weighted mean over the phonons within about 12% of it, each scaled to it as the fourth power (or within about 20% and as the square, for the pure crystal's). So near a sharp resonance it can be far from the rate at that very frequency. Mass and bonds interfere, so their separate parts don't add up to the whole. A resonance here is a frequency at which one scattering channel's phase shift rises through an odd multiple of π/2, where that channel scatters as strongly as it can. It may be sharp or very broad, and is counted only if the shift goes on by at least 0.1π before it falls back. The shifts are found with the crystal's spectrum smoothed over about 0.2% of its highest frequency, so a resonance that needs a sharper feature of that spectrum, such as a flat band's edge, isn't counted. In 200 tests on coarser grids of frequencies and wavevectors, 96% gave the same result within 3%. In the others the lowest resonance moved by up to 60%, or was found on only one grid.", "The pure crystal was relaxed in each method, at 0 K and with no thermal expansion. HSE06's was relaxed in r²SCAN with the hybrid's change in the forces and stress added, as found in a supercell of 72 atoms.", "Its harmonic force constants come from moving each atom by ±0.02 Å, in r²SCAN in a supercell of 256 atoms. HSE06's and PBEsol's are those, plus the method's own difference from r²SCAN in 72 atoms. Each supercell has one k-point, away from Γ, and a cutoff of 420 eV. The dipoles' long-range part has VASP's Born charges in PBEsol, and the electronic permittivity in r²SCAN from our DFT code. It's multiplied by 1.02 in HSE06 and 0.92 in PBEsol, as fitted to their distant force constants.", "Its third- and fourth-order constants were fitted to the forces in small, randomly shaken supercells, in r²SCAN and in PBEsol. HSE06 has no fit of its own. It takes r²SCAN's, with the third order multiplied by 1.03, the ratio of the two methods' cubic forces in one shaken supercell.", "The conductivity is the lattice's alone, with three-phonon, four-phonon and natural isotope scattering, and is a mean over directions unless one is named. Relaxation times were summed over a mesh of 3,703 wavevectors, except in the three lowest branches, which our own script summed over 6,000 distinct ones that crowd towards Γ. There the three- and four-phonon rates are interpolated, with the three-phonon ones near Γ calculated on meshes two and four times as fine. For longer waves than were calculated, both are taken to fall as the square of the frequency. What the full solution of the Boltzmann equation adds to the relaxation times' result was taken from a mesh of 1,125 wavevectors, and the tunnelling between branches was added."], "known_error": "This method missed our pass mark against measurements at 300 K. For 11 impurities that give few free carriers, r²SCAN's added thermal resistivity is typically off by a factor of 1.6, either way, where the mark was 1.5. The worst three are off by 2.5 to 3, and the conductivity itself typically by 22%. Of 21 pairs of their samples that differ clearly, 15 are in the right order. A twelfth impurity gave no result. It's much worse for dopants that give free carriers. For five in Si, 3C-SiC and GaN, the measured added resistivity is typically four times r²SCAN's, and can be far more, probably because the carriers' own scattering is left out. So these values aren't those of a crystal with that many free carriers. The change in the force constants is cut off beyond the nearest atoms, in every method alike. Against r²SCAN's own forces for a frozen sound wave, on ten dopants, that put the bonds' part of the scattering off by about 10% in the middle of the acoustic band, and by a typical factor of 1.5 (2.7 at worst) at the lowest frequencies tested, either way. Against published calculations of 12 defects, r²SCAN's added resistivity is within 40% for nine. For three shallow dopants it's about two to four times smaller than theirs, which we haven't explained."}, "results": {"r²SCAN": {"mean_conductivity_at_300_K_without_free_carriers_W_per_m_K": {"pure": 412, "1e17 per cm³": 411, "1e18 per cm³": 406, "1e19 per cm³": 365, "1e20 per cm³": 236, "1e21 per cm³": 99.5}, "defects_per_cm3_that_lower_it_by": {"a tenth": 8.5e+18, "half": 1.5e+20}, "with_1e20_defects_per_cm3": {"fall_at_300_K_percent": 43, "added_thermal_resistivity_at_300_K_m_K_per_kW": 1.8, "conductivity_at_300_K_with_part_of_the_scattering_W_per_m_K": {"the change of mass alone": 292, "the change of the bonds alone": 302}, "other_conductivities_W_per_m_K": {"across c, at 300 K": {"pure": 438, "with_defects": 244}, "along c, at 300 K": {"pure": 360, "with_defects": 219}, "at 200 K": {"pure": 898, "with_defects": 421}, "at 400 K": {"pure": 260, "with_defects": 166}, "at 600 K": {"pure": 150, "with_defects": 108}, "with boundaries that limit free paths to 20 nm, at 300 K": {"pure": 32.1, "with_defects": 26.0}, "with boundaries that limit free paths to 100 nm, at 300 K": {"pure": 93.8, "with_defects": 58.3}, "with boundaries that limit free paths to 1000 nm, at 300 K": {"pure": 233, "with_defects": 118}}, "below_which_half_of_the_heat_is_carried_by_relaxation_times_at_300_K": {"frequency_THz": {"pure": 5.1}, "free_path_nm": {"pure": 700}}, "mean_scattering_rates_of_phonons_at_300_K_per_ns": {"2 THz": {"by_the_defects": 0.18, "by_their_mass_alone": 0.05, "by_their_bonds_alone": 0.13, "in_the_pure_crystal": 1.9}, "3 THz": {"by_the_defects": 0.97, "by_their_mass_alone": 0.29, "by_their_bonds_alone": 0.63, "in_the_pure_crystal": 6.6}, "4 THz": {"by_the_defects": 3.6, "by_their_mass_alone": 1.1, "by_their_bonds_alone": 2.0, "in_the_pure_crystal": 6.6}, "6 THz": {"by_the_defects": 56, "by_their_mass_alone": 11, "by_their_bonds_alone": 9.6, "in_the_pure_crystal": 22}, "8 THz": {"by_the_defects": 130, "by_their_mass_alone": 77, "by_their_bonds_alone": 43, "in_the_pure_crystal": 30}, "12 THz": {"by_the_defects": 62, "by_their_mass_alone": 37, "by_their_bonds_alone": 32, "in_the_pure_crystal": 100}}}, "lowest_resonance": {"frequency_THz": 7.0}, "the_guest's_neighbours": [{"to": "4 C", "distance_Å": 1.93, "stretching_constant_eV_per_Å2": 12.7}], "Si's_neighbours_in_the_pure_crystal": [{"to": "4 C", "distance_Å": 1.88, "stretching_constant_eV_per_Å2": 10.2}], "principal_stiffnesses_against_moving_that_atom_alone_eV_per_Å2": {"V": [24.6, 28.7, 28.7], "Si in the pure crystal": [25.7, 26.7, 26.7]}}, "HSE06": {"mean_conductivity_at_300_K_without_free_carriers_W_per_m_K": {"pure": 454, "1e17 per cm³": 453, "1e18 per cm³": 447, "1e19 per cm³": 401, "1e20 per cm³": 253, "1e21 per cm³": 104}, "defects_per_cm3_that_lower_it_by": {"a tenth": 8.2e+18, "half": 1.4e+20}, "with_1e20_defects_per_cm3": {"fall_at_300_K_percent": 44, "added_thermal_resistivity_at_300_K_m_K_per_kW": 1.8, "conductivity_at_300_K_with_part_of_the_scattering_W_per_m_K": {"the change of mass alone": 316, "the change of the bonds alone": 329}, "other_conductivities_W_per_m_K": {"across c, at 300 K": {"pure": 482, "with_defects": 262}, "along c, at 300 K": {"pure": 396, "with_defects": 234}, "at 200 K": {"pure": 973, "with_defects": 441}, "at 400 K": {"pure": 287, "with_defects": 180}, "at 600 K": {"pure": 165, "with_defects": 118}, "with boundaries that limit free paths to 20 nm, at 300 K": {"pure": 33.0, "with_defects": 26.8}, "with boundaries that limit free paths to 100 nm, at 300 K": {"pure": 98.2, "with_defects": 61.0}, "with boundaries that limit free paths to 1000 nm, at 300 K": {"pure": 251, "with_defects": 125}}, "below_which_half_of_the_heat_is_carried_by_relaxation_times_at_300_K": {"frequency_THz": {"pure": 5.1}, "free_path_nm": {"pure": 820}}, "mean_scattering_rates_of_phonons_at_300_K_per_ns": {"2 THz": {"by_the_defects": 0.18, "by_their_mass_alone": 0.05, "by_their_bonds_alone": 0.13, "in_the_pure_crystal": 1.8}, "3 THz": {"by_the_defects": 0.97, "by_their_mass_alone": 0.29, "by_their_bonds_alone": 0.63, "in_the_pure_crystal": 6.0}, "4 THz": {"by_the_defects": 3.6, "by_their_mass_alone": 1.1, "by_their_bonds_alone": 1.9, "in_the_pure_crystal": 5.9}, "6 THz": {"by_the_defects": 56, "by_their_mass_alone": 11, "by_their_bonds_alone": 9.3, "in_the_pure_crystal": 20}, "8 THz": {"by_the_defects": 130, "by_their_mass_alone": 75, "by_their_bonds_alone": 43, "in_the_pure_crystal": 30}, "12 THz": {"by_the_defects": 61, "by_their_mass_alone": 37, "by_their_bonds_alone": 31, "in_the_pure_crystal": 91}}}, "lowest_resonance": {"frequency_THz": 7.0}, "the_guest's_neighbours": [{"to": "3 C", "distance_Å": 1.91, "stretching_constant_eV_per_Å2": 13.0}, {"to": "1 C", "distance_Å": 1.92, "stretching_constant_eV_per_Å2": 12.1}], "Si's_neighbours_in_the_pure_crystal": [{"to": "4 C", "distance_Å": 1.88, "stretching_constant_eV_per_Å2": 10.7}], "principal_stiffnesses_against_moving_that_atom_alone_eV_per_Å2": {"V": [25.0, 29.2, 29.2], "Si in the pure crystal": [26.3, 27.4, 27.4]}}, "PBEsol": {"mean_conductivity_at_300_K_without_free_carriers_W_per_m_K": {"pure": 415, "1e17 per cm³": 414, "1e18 per cm³": 408, "1e19 per cm³": 365, "1e20 per cm³": 225, "1e21 per cm³": 91.1}, "defects_per_cm3_that_lower_it_by": {"a tenth": 7.9e+18, "half": 1.3e+20}, "with_1e20_defects_per_cm3": {"fall_at_300_K_percent": 46, "added_thermal_resistivity_at_300_K_m_K_per_kW": 2.0, "conductivity_at_300_K_with_part_of_the_scattering_W_per_m_K": {"the change of mass alone": 294, "the change of the bonds alone": 288}, "other_conductivities_W_per_m_K": {"across c, at 300 K": {"pure": 440, "with_defects": 233}, "along c, at 300 K": {"pure": 363, "with_defects": 210}, "at 200 K": {"pure": 888, "with_defects": 388}, "at 400 K": {"pure": 262, "with_defects": 162}, "at 600 K": {"pure": 151, "with_defects": 107}, "with boundaries that limit free paths to 20 nm, at 300 K": {"pure": 31.6, "with_defects": 25.4}, "with boundaries that limit free paths to 100 nm, at 300 K": {"pure": 92.0, "with_defects": 56.4}, "with boundaries that limit free paths to 1000 nm, at 300 K": {"pure": 230, "with_defects": 114}}, "below_which_half_of_the_heat_is_carried_by_relaxation_times_at_300_K": {"frequency_THz": {"pure": 4.9}, "free_path_nm": {"pure": 850}}, "mean_scattering_rates_of_phonons_at_300_K_per_ns": {"2 THz": {"by_the_defects": 0.24, "by_their_mass_alone": 0.059, "by_their_bonds_alone": 0.18, "in_the_pure_crystal": 2.2}, "3 THz": {"by_the_defects": 1.3, "by_their_mass_alone": 0.34, "by_their_bonds_alone": 0.88, "in_the_pure_crystal": 6.0}, "4 THz": {"by_the_defects": 5.0, "by_their_mass_alone": 1.3, "by_their_bonds_alone": 2.7, "in_the_pure_crystal": 5.8}, "6 THz": {"by_the_defects": 97, "by_their_mass_alone": 15, "by_their_bonds_alone": 14, "in_the_pure_crystal": 23}, "8 THz": {"by_the_defects": 110, "by_their_mass_alone": 70, "by_their_bonds_alone": 57, "in_the_pure_crystal": 35}, "12 THz": {"by_the_defects": 64, "by_their_mass_alone": 34, "by_their_bonds_alone": 36, "in_the_pure_crystal": 100}}}, "lowest_resonance": {"frequency_THz": 6.5}, "the_guest's_neighbours": [{"to": "3 C", "distance_Å": 1.92, "stretching_constant_eV_per_Å2": 12.8}, {"to": "1 C", "distance_Å": 1.93, "stretching_constant_eV_per_Å2": 11.9}], "Si's_neighbours_in_the_pure_crystal": [{"to": "4 C", "distance_Å": 1.89, "stretching_constant_eV_per_Å2": 10.3}], "principal_stiffnesses_against_moving_that_atom_alone_eV_per_Å2": {"V": [23.5, 27.8, 27.8], "Si in the pure crystal": [24.6, 25.6, 25.6]}}}, "agreement": "At 300 K, 1e20 of these defects per cm³ lower the mean conductivity by 43% in r²SCAN, 44% in HSE06 and 46% in PBEsol. So the methods agree closely on the added resistivity, whose largest value is 1.16 times the smallest. Beside that of the Si that it replaces, the guest's mean stiffness is 4% higher in r²SCAN, 3% higher in HSE06 and 4% higher in PBEsol. In every method the changes of mass and of the bonds scatter about equally. The lowest resonance is at 7.0 THz in r²SCAN, 7.0 THz in HSE06 and 6.5 THz in PBEsol.", "structure": {"host": {"cell_in_Å": {"r²SCAN": {"a": 3.076, "c": 10.071}, "HSE06": {"a": 3.069, "c": 10.048}, "PBEsol": {"a": 3.079, "c": 10.08}}, "sites_in_r²SCAN": [["Si", "2a", 0.0, 0.0, 0.0], ["Si", "2b", 0.3333, 0.6667, 0.25], ["C", "2a", 0.0, 0.0, 0.1874], ["C", "2b", 0.3333, 0.6667, 0.4381]], "starting_structure": "a calculated one from the Alexandria database"}, "the_guest's_place_in_r²SCAN_as_fractions_of_the_cell": [0.001, 0.001, 0.996], "nearby_atoms_in_r²SCAN_in_Å_from_the_guest_with_x_along_a_and_y_in_the_plane_of_a_and_b": [["V", 0.0, 0.0, 0.0], ["C", 1.58, 0.91, -0.6], ["C", -1.59, 0.91, -0.6], ["C", -0.01, -1.83, -0.6], ["C", 0.0, 0.0, 1.93], ["Si", 1.55, 0.89, -2.51], ["Si", -1.55, 0.89, -2.51], ["Si", 0.0, -1.79, -2.51], ["C", 0.0, 0.0, -3.1], ["Si", -1.54, 2.69, 0.05], ["Si", 1.56, -2.68, 0.05], ["Si", 3.1, -0.02, 0.05], ["Si", 1.54, 2.69, 0.05], ["Si", -3.1, -0.02, 0.05], ["Si", -1.57, -2.68, 0.05], ["Si", 0.0, 1.8, 2.56], ["Si", 1.56, -0.9, 2.56], ["Si", -1.56, -0.9, 2.56]]}, "notes": {"on all the methods": ["These values are for this defect alone, spread at random, with no clusters or precipitates. The higher concentrations may be far more than the crystal can dissolve.", "A charged defect comes with free carriers or with other defects that balance its charge, and their own scattering is left out, as is any heat that carriers conduct. For a shallow dopant, the free carriers can scatter more than the dopant does.", "The charge's pull on the ions is included only within the supercell. In 16 tests in r²SCAN, carrying it on to 11 Å by Coulomb's law typically raised the added resistivity by about 10% (from −4 to +21%), so it's probably a little low here, unless other charges screen that pull. The rates at the lowest frequencies typically rose by half, and at most nearly threefold, while some others fell. In 56 more tests it moved the lowest resonance by over 10% in about a tenth, and at most by a factor of two.", "Spin–orbit coupling is left out.", "In r²SCAN, the added resistivity at 1e20 per cm³ changes by 2.2% without the finest mesh of wavevectors, by relaxation times, and by 3.9% if the second neighbours' own force constants come from the strain alone.", "In the small supercell, one k-point leaves a force of up to 0.23 eV/Å in r²SCAN on the structure that was relaxed with several. So the defect feels its periodic images strongly there, and the other methods' differences from r²SCAN are less sure.", "The pure crystal's own force constants and scattering rates were calculated once beforehand, in 392 core-hours, which the runs below leave out.", "VASP prints its BRMIX warning once in a charged cell's first, rough run, since that starts from neutral atoms' density. That one is harmless."]}, "run_times": ["r²SCAN relaxation in VASP, 2 runs (72 to 256 atoms): 288 to 2,853 s each on 32 vCPUs (AMD EPYC).", "r²SCAN relaxation in VASP (72 atoms): 57 s on 16 vCPUs (Intel Xeon).", "r²SCAN force constants in VASP (72 atoms): 1,347 s on 16 vCPUs (AMD EPYC).", "the change in the force constants, and the supercell's stability, 4 runs: 2 s each on 4 vCPUs (AMD EPYC).", "r²SCAN force constants in VASP, 3 runs (256 atoms): 1,777 to 3,274 s each on 32 vCPUs (AMD EPYC).", "the T-matrix, and the Boltzmann equation in phono3py, 3 runs: 250 to 293 s each on 16 vCPUs (AMD EPYC, Intel Xeon).", "the scattering's phase shifts, for any resonances, 3 runs: 53 to 68 s each on 16 vCPUs (AMD EPYC).", "HSE06 relaxation in VASP (72 atoms): 324 s on 16 vCPUs (AMD EPYC).", "HSE06 force constants in VASP (72 atoms): 1,249 s on 16 vCPUs (AMD EPYC).", "PBEsol relaxation in VASP (72 atoms): 116 s on 16 vCPUs (AMD EPYC).", "PBEsol force constants in VASP (72 atoms): 344 s on 16 vCPUs (AMD EPYC)."]}